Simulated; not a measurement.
{"formula": "Li5OsO5", "space_group": "C2/m", "property": "refractive index and optical absorption", "method": {"name": "r²SCAN by independent particles, moved to HSE06's gap, without excitons, local fields, phonons or spin–orbit coupling", "program": "dft", "known_error": "We have no test on magnets, and in our tests on 54 other crystals with direct gaps over 1.2 eV, it missed the refractive index measured below the gap by 3% on average."}, "notes": ["In a magnet one shift for all transitions is crude, and those within an ion's own shell, which colour many such crystals, are missing. If p, d or f levels of Os form a band edge, spin–orbit coupling mixes them, which can brighten a weak or forbidden transition, though not one that parity forbids, and can shrink the spread between polarisations.", "Spin–orbit coupling, which is left out, may change the gap and this spectrum.", "The onsets share the error of HSE06's gap. In our one test on a magnet of a 4d or 5d metal HSE06's gap was about 2 eV wider than the measured one, and in 44 magnetic insulators of 3d metals it missed by 0.7 eV on average.", "The remaining notes are on the crystal's structure and ground state.", "With spin–orbit coupling a gap in r²SCAN is usually too narrow, so it needn't be nearer the real one than the gap without.", "The magnetic orders were compared without spin–orbit coupling, which is strong on Os, and can change which is lowest.", "r²SCAN can choose the wrong magnetic order, or give one to a crystal that really has none."], "caution": "The crystal's structure or ground state is in some doubt; see the notes after the results.", "structure": {"cell": {"a": 9.688, "b": 3.847, "c": 5.792, "beta": 108.29}, "sites": [["Li", "2a", 0, 0, 0], ["Li", "4i", 0.2862, 0, 0.1522], ["Li", "4i", 0.305, 0, 0.6403], ["Os", "2c", 0, 0, 0.5], ["O", "2d", 0, 0.5, 0.5], ["O", "4i", 0.1457, 0, 0.3257], ["O", "4i", 0.1539, 0, 0.8191]], "relaxed_in": "r²SCAN", "starting_structure": "a calculated one, made by putting other elements into a structure from the Materials Project or the Crystallography Open Database and relaxing it with the learned potential PET-OMat"}, "values": {"refractive_index_at_long_wavelengths": 2.18, "electronic_permittivity": 4.76, "refractive_index_at_589_nm": 2.41, "refractive_index_at_589_nm_by_polarisation": {"nearly perpendicular to the bc plane": 2.05, "at 9° from c": 2.14, "along b": 2.95}, "birefringence_at_long_wavelengths": 0.518, "birefringence_at_589_nm": 0.892, "abbe_number": null, "onset_of_direct_absorption_at_1_per_μm_eV": 2.75, "onset_above_band_gap_eV": 0.02, "onset_of_direct_absorption_at_10_per_μm_eV": 2.84, "direct_absorption_at_589_nm_per_μm": 0, "efficiency_of_an_ideal_solar_cell_0.5_μm_thick_by_direct_absorption_percent": 7.9}, "ground_state": {"method": "r²SCAN", "program": "dft", "energy_above_hull_meV_per_atom": 0, "magnetic_order": "antiferromagnetic"}, "notes_on_the_results": {"notes": ["Every transition is moved up by 1.34 eV, which makes the least direct gap 2.73 eV, as in HSE06. That is also its band gap.", "The transition across r²SCAN's least direct gap is weak: its Kane energy 2|p|²/m is 0.15 eV, as a mean over polarisations. The first transition at that point whose mean Kane energy is 1 eV or more lies 0.33 eV higher.", "Some polarisation reaches 1 per μm at 2.73 eV, and at 2.91 eV all of them do, a spread of 0.17 eV. The first polarisation lies at 13° from b and the last at 12° from a, 89° apart.", "Up to 10 eV, the mean ε₂, smoothed by 0.1 eV, has peaks of 12 at 3.1 eV, 4.8 at 5.2 eV and 4.9 at 9.2 eV.", "The mean index rises by 0.3343 from 656 to 486 nm, for an Abbe number of 4.2, which doesn't count, since the crystal absorbs at or near those wavelengths.", "Sunlight (AM1.5G) offers 3.7 mA/cm² above the band gap of 2.73 eV, of which a film 500 nm thick on a mirror, with no reflection at its front, absorbs 3.5. With only the radiative loss of a perfect absorber with that gap, a film's efficiency would be 7.9%.", "The remaining notes are on the crystal's structure and ground state.", "Without a U, the gap in r²SCAN of a compound with moments on an open d shell can be several times too narrow."]}, "run_times": {"this_property": ["HSE06 single point with band energies (22 atoms, 36 k-points, bands at 6 k-points, spin-polarised): 41 s on 16 vCPUs (Intel Xeon).", "r²SCAN single point with independent-particle optics (22 atoms, 210 k-points, 123 bands, k·p interpolation between the k-points, spin-polarised): 61 s on 16 vCPUs (Intel Xeon).", "r²SCAN single point with independent-particle optics (22 atoms, 210 k-points, 1 k-point for the optics, 37 empty bands, spin-polarised): 37 s on 16 vCPUs (Intel Xeon).", "Together these used 37 vCPU-minutes."]}}